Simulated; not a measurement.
{"formula": "YIrSi2", "space_group": "Cmcm", "property": "Bader charges", "method": {"name": "r²SCAN, with Bader's analysis of the density", "program": "our DFT code", "known_error": "In our tests on over 100 crystals, our DFT code's and VASP's mean charges of an element differed by 0.01 e in the median, and by about 0.3 e at most, in perchlorates, where our DFT code's match a calculation with all the electrons."}, "notes": ["Sites are numbered by element in the order of the structure's list, and are given only where an element's atoms differ by 0.05 e or more.", "A Bader charge is not an oxidation state: in a salt it's usually smaller, and in an alloy it also counts how the atoms share the space.", "Our own script averages the atoms' charges, and gives any maximum of the density on a bond between two like atoms of a non-metal or metalloid to those atoms.", "Electrons between the atoms, as in an electride, count as an atom's unless the density has a maximum there.", "The values leave out spin–orbit coupling."], "caution": "The crystal's structure or ground state is in some doubt; see the notes after the results.", "structure": {"cell": {"a": 4.118, "b": 16.686, "c": 4.166}, "sites": [["Y", "4c", 0, 0.1053, 0.25], ["Ir", "4c", 0, 0.3237, 0.25], ["Si", "4c", 0, 0.463, 0.25], ["Si", "4c", 0, 0.7488, 0.25]], "relaxed_in": "r²SCAN", "starting_structure": "a calculated one from the Alexandria database"}, "values": {"mean_charges_e": {"Y": 1.76, "Ir": -2.58, "Si": 0.41}, "charges_of_unlike_sites_e": {"Si1": -0.36, "Si2": 1.17}, "mean_basin_volumes_Å3": {"Y": 15.1, "Ir": 25.9, "Si": 15.3}}, "ground_state": {"method": "r²SCAN", "program": "our DFT code", "energy_above_hull_meV_per_atom": 25, "magnetic_order": "none"}, "notes_on_the_results": {"notes": ["The remaining notes are on the crystal's structure and ground state.", "Another structure of this formula, one built by analogy with a form of YIrGe₂, in space group Immm, lies 8 meV per atom below the crystal."]}, "run_times": {"this_property": ["Our DFT code, r²SCAN single point with Bader charges (8 atoms, 576 k-points): 19 s on 4 vCPUs (Intel Xeon)."]}}